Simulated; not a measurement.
{"film": "amorphous In–Ga–Zn oxide (In:Ga:Zn = 1:1:4)", "defect": "one added H", "method": "Plane-wave PAW DFT in VASP 6.6.1, with the potentials In_d, Ga_d_GW, Zn, O and H, at 450 eV, in a periodic amorphous cell of about 72 metal atoms, made self-consistent at the one k-point (¼, ¼, ¼). Each run begins with a rough one in PBEsol, which in a charged cell gives a BRMIX warning, as it starts from neutral atoms. Every run is a single point at a structure that r²SCAN relaxed in our DFT code, in a cell that a learned potential had quenched. A defect's structure is a minimum from a search about one site. It needn't be the lowest there, nor its charge the stable one. The cell has one defect for about 100 O, and a uniform background cancels any charge. Its O are matched to the perfect film's by the least movement, which also names any vacant site, and a distance from the defect is from the nearest of that site and its H. r²SCAN and LAK are meta-GGAs, and HSE06 is a screened hybrid. A shift is a core electron's binding energy, as XPS sees it, less its element's mean in the perfect cell. An initial-state shift has no hole, and is that of the depth of r²SCAN's 1s level, for the metals too. A shift with the hole comes from the cost in total energy of taking an electron from one atom's O 1s, In 3d, Ga 2p or Zn 2p shell and out of the cell, while the valence electrons relax, without spin, and the atoms and the other core electrons are held. That cost less the 1s level's depth is set against its mean over eight O, or two atoms of that metal, drawn at random from the perfect cell, and the difference is added to the initial-state shift. A defect's cell is aligned with the perfect one on the levels of the half of the atoms that lie furthest from the defect. The atoms described are any hydroxyl's O, the nearest metal to any H on metal and, where electrons are trapped, the nearby metal or pair of metals whose spheres gain most s electrons in r²SCAN. Beside an H, those must also match the metals that hold the electrons in our DFT code. If that leaves no O or no metal, the most changed one is added, which is that within 4 Å whose 1s level the defect moves most, up or down. In, Ga and Zn count as bonded to O within 2.65, 2.35 and 2.5 Å, and to H within 2.45, 2.2 and 2.25, and H to O within 1.3.", "film's_making": "The film is modelled by 6 cubic, periodic and stoichiometric cells of 156 atoms, with no surface and no hydrogen of their own. A learned potential cooled each from a melt, at 10 K/ps from 1,900 to 700 K, at no pressure. 2 more of this film's cells were dropped for beginning to crystallise. r²SCAN relaxed the cells to zero pressure, though a cube keeps a shear stress of about 1 GPa, and aged them: it put a vacancy (neutral, and +2) or a proton at each O, or a hydride beside each metal atom, relaxed, undid that and relaxed again, and kept any form that was over 0.04 eV lower with no O–O or metal–metal bond. A wider search can still find lower ones. A sputtered or ALD film isn't made so, and its structure may differ.", "known_errors": "An initial-state shift can have the wrong sign beside a defect: in our first 450 or so defects, r²SCAN's hole added 0.4 to 1.0 eV at a hydroxyl, and took 0.3 to 1.0 eV from a metal with trapped electrons, 0.2 ± 0.1 from a hydride's metal and 0.1 ± 0.2 from an O beside a vacancy. Beside a charged defect that was alone, with no free carriers, the shifts would be roughly 0.2 eV higher for each positive charge and lower for each negative one, which can be 100% of them, and that isn't added. The few drawn atoms leave the zero of the shifts with a hole unsure by about 0.04 eV, or 8% of a shift of 0.5 eV. In five defects' cells, a cutoff of 600 eV or four k-points moved r²SCAN's shifts by at most 0.01 eV, or 2% of their mean size. Between gases, such shifts were within about 5% of those of PySCF with all electrons, though each metal had only two or three gases. No larger cell was tried, and no second code has repeated a film.", "lab_check": "Against hydroxyls' measured O 1s shifts in eight crystalline hydroxides and oxyhydroxides, r²SCAN's were 14% (0.16 eV) off on average, mostly too small, which passes our bar of 25%. LAK's and HSE06's were 12% off. In amorphous InGaZnO₄, ZnGa₂O₄ and ZnAl₂O₄, seven separations of O 1s from a metal's line, less the same in that metal's own oxide, were 92% (0.23 eV) off in r²SCAN, which misses that bar, though the sources themselves scatter by 0.1 to 0.3 eV. The shifts of metal–metal bonds in GaSe and InSe had the right sign and were 33% too small, but are too few for a test. No shift at a vacancy or a hydride was checked.", "series": "XPS shifts: added H atoms in amorphous In–Ga–Zn oxide (In:Ga:Zn = 1:1:4)", "cell": {"name": "cell 5, site 97", "atoms_with_no_defect": "In12 Ga12 Zn48 O84", "side_Å": 12.55, "film's_density_g/cm³": 5.7}, "charge": "+1", "hydrogen_is": "a hydroxyl", "atoms_within_4_Å_of_the_defect_or_described_below,_by_their_numbers_in_this_cell,_xyz_in_Å": "H 156: 0.00 0.00 0.00; O 122: -0.85 0.01 -0.48; O 131: 1.64 -0.37 0.91; Zn 34: -1.64 1.79 -0.19; Zn 48: 0.24 -1.58 1.84; O 146: 0.35 2.44 -0.16; Zn 58: -0.46 -0.94 -2.30; Zn 38: -2.22 -1.45 0.03; In 5: 2.24 1.53 -0.02; O 74: 1.47 -1.53 -1.77; Ga 17: 2.24 -1.83 -0.14; O 114: -1.59 -1.72 1.91; Zn 62: 0.35 2.25 -2.18; O 145: -1.30 -2.54 -1.36; O 154: -0.55 0.93 -3.17; O 97: 1.25 -3.09 0.86; O 127: -3.49 0.12 0.00; Zn 24: 0.16 3.17 1.69; O 81: -1.86 2.74 1.57; O 123: 2.37 1.97 -2.19; Zn 56: 2.50 -0.69 2.79; Zn 41: -0.23 -3.82 -0.28; O 137: 0.85 -1.12 3.71", "atoms": [{"line": "O 1s of atom 122", "is": "a hydroxyl's O", "neighbours_(and_how_many_O_each_metal_has)": "Zn at 1.97 Å (5 O), Zn at 2.07 Å (5 O), Zn at 2.09 Å (5 O); H at 0.970 Å", "from_the_defect_Å": 0.97, "in_the_perfect_film": "Zn at 1.93 Å (4 O), Zn at 1.97 Å (4 O), Zn at 2.01 Å (5 O), Zn at 2.01 Å (4 O)", "moved_from_there_Å": 0.44, "initial-state_shift_in_r²SCAN_eV": 0.38, "of_which_the_change_from_the_perfect_film_eV": 0.85, "shift_with_the_hole_eV": {"r²SCAN": 1.05, "LAK": 1.17, "HSE06": 1.06}}, {"line": "Zn 2p of atom 48", "is": "the most changed metal within 4 Å", "neighbours": "O at 1.83, 2.02, 2.07 and 2.07 Å; nearest metal Zn at 2.60 Å", "from_the_defect_Å": 2.44, "in_the_perfect_film": "O at 1.91, 1.97, 2.01 and 2.09 Å; nearest metal Zn at 2.77 Å", "moved_from_there_Å": 0.94, "initial-state_shift_in_r²SCAN_eV": 0.62, "of_which_the_change_from_the_perfect_film_eV": 0.43, "shift_with_the_hole_eV": {"r²SCAN": 0.55, "LAK": 0.54, "HSE06": 0.57}}], "other_atoms_within_4_Å": {"columns": "the atom (and its neighbours), its distance from the defect in Å, its initial-state shift in r²SCAN, and the change in that from the perfect film, in eV", "rows": ["O 131 (InGaZn2) 1.91 0.75 0.35", "Zn 34 (5 O, was 4 O) 2.43 0.12 0.11", "O 146 (InZn3) 2.47 -0.18 0.01", "Zn 58 (5 O, was 4 O) 2.53 0.01 0.00", "Zn 38 (5 O) 2.65 -0.35 -0.12", "In 5 (5 O) 2.71 0.03 0.05", "O 74 (Ga2Zn) 2.76 0.37 0.03", "Ga 17 (4 O) 2.89 0.56 0.40", "O 114 (InZn2, was InZn3) 3.02 -0.32 0.29", "Zn 62 (4 O) 3.16 -0.13 -0.16", "O 145 (Zn4) 3.16 0.05 -0.03", "O 154 (Zn4) 3.35 -0.13 -0.33", "O 97 (GaZn3, was GaZn2) 3.44 0.74 0.74", "O 127 (InGaZn3, was InGaZn2) 3.49 0.08 0.03", "Zn 24 (4 O) 3.60 -0.08 -0.01", "O 81 (InZn3) 3.66 0.28 0.05", "O 123 (In2Zn2) 3.78 0.49 -0.02", "Zn 56 (4 O) 3.81 0.34 0.37", "Zn 41 (4 O) 3.84 0.12 0.20", "O 137 (Zn4) 3.97 0.60 0.39"]}, "initial-state_shifts_in_r²SCAN_of_the_cell's_83_O_other_than_a_hydroxyl's": {"mean_change_from_the_perfect_film_of_the_11_within_4_Å_eV": 0.14, "greatest_eV": {"here": 0.83, "at_the_same_sites_in_the_perfect_film": 0.85}, "number_over_+0.8_eV": {"here": 1, "at_the_same_sites_in_the_perfect_film": 1}}, "rough_addition_to_the_shifts_beside_the_defect_if_it_were_alone,_with_no_background_or_free_carriers,_as_a_point_charge_in_the_film's_calculated_static_permittivity_eV": 0.22, "mean_seconds_for_one_hole_on_16_vCPUs,_with_the_last_two_starting_from_r²SCAN's_orbitals": {"the start in PBEsol": 276, "r²SCAN": 464, "LAK": 481, "HSE06": 2988}, "run_times": ["r²SCAN ground state, with core levels and field gradients, in VASP, 2 runs (156 to 157 atoms): 602 to 717 s each on 16 vCPUs (AMD EPYC, Intel Xeon).", "single points with a core hole in r²SCAN, then LAK, then HSE06, in VASP, 2 runs (157 atoms): 4,092 to 4,329 s each on 16 vCPUs (AMD EPYC, Intel Xeon).", "LAK ground state, with core levels and field gradients, in VASP (157 atoms): 878 s on 16 vCPUs (Intel Xeon).", "HSE06 ground state, with core levels and field gradients, in VASP (157 atoms): 2,450 s on 16 vCPUs (AMD EPYC)."]}